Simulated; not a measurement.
{"material": "amorphous Hf₀.₆B₀.₄O₁.₈ on 4H-SiC", "family": "amorphous insulators on GaN and silicon carbide", "design": {"channel": "4H-SiC", "host": "Hf", "guest": "B", "share": 0.4, "nitrogen": 0}, "what": "one periodic stack of amorphous Hf₀.₆B₀.₄O₁.₈ and 4H-SiC(0001), with two interfaces", "formula": "Hf21B14C120H24O75Si120", "method": "Quenched from the melt with the learned potential PET-MAD, and partly relaxed in r²SCAN with the channel's inner planes held. The barriers use this stack's line-up, HSE06 edges for the channel, and dielectric-dependent PBE0 edges for the vibrating glass. The channel is two mirrored halves, whose backs are capped with hydrogen and face each other across a gap.", "check_against_measurements": {"summary": "Barriers for holes were compared with 18 photoemission values from three groups, mostly of simple oxides on GaN. A change of insulator within one group's values was 0.63 eV off, against 1.03 eV for predicting no change, but among the metal oxides alone it was hardly better than predicting no change. Barriers for electrons failed the same check (1.6 eV off, no better than no change), and oxynitrides, the interface's own dipole and the other properties are unchecked.", "properties": {"barrier for holes": {"bar": "missed, with an error in a change of 0.63 eV, where 0.5 was allowed and predicting no change gives 1.03", "least_change_taken_as_resolved": "0.65 eV"}}, "failed": {"barrier for electrons": "an error in a change of 1.63 eV, against a bar of 0.50 and 1.60 for predicting no change"}}, "known_limit": "Against 12 measured cases on GaN and SiC, ten of this method's conduction edges were within about 0.8 eV, as often high as low. MgO's was about 3 eV too low, and that of an oxide of Al and Ti 1.5 eV too high. So a change in the barrier for electrons between insulators was no better than predicting none.", "caveats": ["By our own rule, a cell is partly crystallised if its cations' strongest Bragg peak is over half a perfect crystal's. Glassy ones have 0.15 to 0.4 of it, and some lie between.", "The hybrid's gaps of these glasses can miss those of real films by about 2 eV either way. Silica's is 9.9 eV against a measured 8.9 (Afanas'ev and Stesmans, 2000), and MgO's barriers on GaN are 2.3 eV for holes and 0.1 for electrons, against a measured 1.2 and 2.8 (Supardan and colleagues, 2019)."], "against_photoemission": "This very pair wasn't compared. In the check's HfO₂ on 4H-SiC, the insulator's conduction edge over the channel's valence edge is 0.23 eV above one group's measured value, and the barrier for holes is 0.57 eV above one group's measured value. This design may miss by another amount.", "quench_ps": 13.8, "partly_crystallised": false, "strongest_bragg_peak_of_the_cations": 0.275, "barriers_ev": {"electrons": 1.288, "holes": 2.586}, "r2scan_gap_at_one_k_point_ev": 3.003, "largest_force_left_ev_angstrom": 0.058, "structure_from_learned_potential": {"lattice_angstrom": [[9.228, 5.328, 0.0], [-9.228, 5.328, 0.0], [0.0, 0.0, 44.222]], "sites_fractional": [["Si", 0.9951, 0.4965, 0.6194], ["Si", 0.1641, 0.8295, 0.6172], ["Si", 0.9959, 0.9967, 0.6199], ["Si", 0.1624, 0.3317, 0.6188], ["Si", 0.3269, 0.6679, 0.619], ["Si", 0.3289, 0.1633, 0.6211], ["Si", 0.494, 0.4977, 0.6214], ["Si", 0.6576, 0.8265, 0.6208], ["Si", 0.4958, 0.0023, 0.6198], ["Si", 0.6658, 0.3358, 0.6209], ["Si", 0.8307, 0.6671, 0.6181], ["Si", 0.8282, 0.1628, 0.6192], ["C", 0.1605, 0.6616, 0.6042], ["C", 0.3292, 0.9998, 0.6049], ["C", 0.1635, 0.1652, 0.606], ["C", 0.3299, 0.5006, 0.6062], ["C", 0.4957, 0.8338, 0.6058], ["C", 0.4961, 0.3319, 0.6069], ["C", 0.6607, 0.6626, 0.6057], ["C", 0.8274, 0.9948, 0.6063], ["C", 0.6641, 0.1679, 0.6059], ["C", 0.8315, 0.4996, 0.6051], ["C", 0.9984, 0.833, 0.6049], ["C", 0.9963, 0.331, 0.6052], ["Si", 0.1654, 0.6653, 0.5621], ["Si", 0.3329, 0.0006, 0.5626], ["Si", 0.1663, 0.1662, 0.563], ["Si", 0.3331, 0.5003, 0.563], ["Si", 0.4995, 0.8336, 0.563], ["Si", 0.4995, 0.3332, 0.5636], ["Si", 0.6651, 0.6655, 0.563], ["Si", 0.8319, 0.9987, 0.5632], ["Si", 0.6661, 0.1671, 0.5631], ["Si", 0.833, 0.4997, 0.5627], ["Si", 0.9998, 0.8335, 0.5624], ["Si", 0.9994, 0.3331, 0.5626], ["C", 0.1667, 0.5, 0.5487], ["C", 0.3333, 0.8333, 0.5487], ["C", 0.1667, 1.0, 0.5487], ["C", 0.3333, 0.3333, 0.5487], ["C", 0.5, 0.6667, 0.5487], ["C", 0.5, 0.1667, 0.5487], ["C", 0.6667, 0.5, 0.5487], ["C", 0.8333, 0.8333, 0.5487], ["C", 0.6667, 1.0, 0.5487], ["C", 0.8333, 0.3333, 0.5487], ["C", 0.0, 0.6667, 0.5487], ["C", 0.0, 0.1667, 0.5487], ["Si", 0.1667, 0.5, 0.5058], ["Si", 0.3333, 0.8333, 0.5058], ["Si", 0.1667, 1.0, 0.5058], ["Si", 0.3333, 0.3333, 0.5058], ["Si", 0.5, 0.6667, 0.5058], ["Si", 0.5, 0.1667, 0.5058], ["Si", 0.6667, 0.5, 0.5058], ["Si", 0.8333, 0.8333, 0.5058], ["Si", 0.6667, 1.0, 0.5058], ["Si", 0.8333, 0.3333, 0.5058], ["Si", 0.0, 0.6667, 0.5058], ["Si", 0.0, 0.1667, 0.5058], ["C", 0.1667, 0.6667, 0.4916], ["C", 0.3333, 0.0, 0.4916], ["C", 0.1667, 0.1667, 0.4916], ["C", 0.3333, 0.5, 0.4916], ["C", 0.5, 0.8333, 0.4916], ["C", 0.5, 0.3333, 0.4916], ["C", 0.6667, 0.6667, 0.4916], ["C", 0.8333, 0.0, 0.4916], ["C", 0.6667, 0.1667, 0.4916], ["C", 0.8333, 0.5, 0.4916], ["C", 0.0, 0.8333, 0.4916], ["C", 0.0, 0.3333, 0.4916], ["Si", 0.1667, 0.6667, 0.4489], ["Si", 0.3333, 0.0, 0.4489], ["Si", 0.1667, 0.1667, 0.4489], ["Si", 0.3333, 0.5, 0.4489], ["Si", 0.5, 0.8333, 0.4489], ["Si", 0.5, 0.3333, 0.4489], ["Si", 0.6667, 0.6667, 0.4489], ["Si", 0.8333, 0.0, 0.4489], ["Si", 0.6667, 0.1667, 0.4489], ["Si", 0.8333, 0.5, 0.4489], ["Si", 0.0, 0.8333, 0.4489], ["Si", 0.0, 0.3333, 0.4489], ["C", 1.0, 0.5, 0.4348], ["C", 0.1667, 0.8333, 0.4348], ["C", 0.0, 0.0, 0.4348], ["C", 0.1667, 0.3333, 0.4348], ["C", 0.3333, 0.6667, 0.4348], ["C", 0.3333, 0.1667, 0.4348], ["C", 0.5, 0.5, 0.4348], ["C", 0.6667, 0.8333, 0.4348], ["C", 0.5, 1.0, 0.4348], ["C", 0.6667, 0.3333, 0.4348], ["C", 0.8333, 0.6667, 0.4348], ["C", 0.8333, 0.1667, 0.4348], ["Si", 1.0, 0.5, 0.392], ["Si", 0.1667, 0.8333, 0.392], ["Si", 0.0, 0.0, 0.392], ["Si", 0.1667, 0.3333, 0.392], ["Si", 0.3333, 0.6667, 0.392], ["Si", 0.3333, 0.1667, 0.392], ["Si", 0.5, 0.5, 0.392], ["Si", 0.6667, 0.8333, 0.392], ["Si", 0.5, 1.0, 0.392], ["Si", 0.6667, 0.3333, 0.392], ["Si", 0.8333, 0.6667, 0.392], ["Si", 0.8333, 0.1667, 0.392], ["C", 0.1667, 0.6667, 0.3777], ["C", 0.3333, 0.0, 0.3777], ["C", 0.1667, 0.1667, 0.3777], ["C", 0.3333, 0.5, 0.3777], ["C", 0.5, 0.8333, 0.3777], ["C", 0.5, 0.3333, 0.3777], ["C", 0.6667, 0.6667, 0.3777], ["C", 0.8333, 0.0, 0.3777], ["C", 0.6667, 0.1667, 0.3777], ["C", 0.8333, 0.5, 0.3777], ["C", 0.0, 0.8333, 0.3777], ["C", 0.0, 0.3333, 0.3777], ["H", 0.1667, 0.6667, 0.3535], ["H", 0.3333, 0.0, 0.3535], ["H", 0.1667, 0.1667, 0.3535], ["H", 0.3333, 0.5, 0.3535], ["H", 0.5, 0.8333, 0.3535], ["H", 0.5, 0.3333, 0.3535], ["H", 0.6667, 0.6667, 0.3535], ["H", 0.8333, 0.0, 0.3535], ["H", 0.6667, 0.1667, 0.3535], ["H", 0.8333, 0.5, 0.3535], ["H", 0.0, 0.8333, 0.3535], ["H", 0.0, 0.3333, 0.3535], ["Si", 0.003, 0.5016, 0.0018], ["Si", 0.168, 0.8352, 0.9998], ["Si", 0.9971, 0.0011, 0.0005], ["Si", 0.1628, 0.3377, 0.9992], ["Si", 0.3364, 0.6695, 0.9995], ["Si", 0.3344, 0.1689, 0.9986], ["Si", 0.5054, 0.5049, 0.9989], ["Si", 0.6674, 0.8374, 0.001], ["Si", 0.5025, 0.0058, 0.9984], ["Si", 0.6651, 0.3359, 0.9992], ["Si", 0.836, 0.6709, 0.0014], ["Si", 0.8319, 0.1681, 0.0009], ["C", 0.1693, 0.6694, 0.0141], ["C", 0.3343, 0.0024, 0.0134], ["C", 0.1667, 0.1705, 0.0123], ["C", 0.3345, 0.501, 0.013], ["C", 0.5002, 0.8379, 0.014], ["C", 0.4999, 0.3359, 0.0138], ["C", 0.6688, 0.6705, 0.0147], ["C", 0.8333, 0.0028, 0.0149], ["C", 0.6666, 0.1707, 0.014], ["C", 0.8339, 0.5014, 0.0137], ["C", 0.0022, 0.8366, 0.0148], ["C", 0.9988, 0.3339, 0.0155], ["Si", 0.1676, 0.6675, 0.0569], ["Si", 0.3338, 0.0004, 0.0564], ["Si", 0.167, 0.1677, 0.0562], ["Si", 0.3336, 0.4999, 0.0563], ["Si", 0.4997, 0.8344, 0.0567], ["Si", 0.4998, 0.3336, 0.0565], ["Si", 0.6668, 0.6672, 0.0571], ["Si", 0.8333, 0.0003, 0.0572], ["Si", 0.6662, 0.1673, 0.0567], ["Si", 0.8329, 0.4997, 0.0569], ["Si", 0.0005, 0.834, 0.0571], ["Si", 0.9999, 0.3332, 0.0575], ["C", 0.1667, 0.5, 0.071], ["C", 0.3333, 0.8333, 0.071], ["C", 0.1667, 1.0, 0.071], ["C", 0.3333, 0.3333, 0.071], ["C", 0.5, 0.6667, 0.071], ["C", 0.5, 0.1667, 0.071], ["C", 0.6667, 0.5, 0.071], ["C", 0.8333, 0.8333, 0.071], ["C", 0.6667, 1.0, 0.071], ["C", 0.8333, 0.3333, 0.071], ["C", 0.0, 0.6667, 0.071], ["C", 0.0, 0.1667, 0.071], ["Si", 0.1667, 0.5, 0.1139], ["Si", 0.3333, 0.8333, 0.1139], ["Si", 0.1667, 1.0, 0.1139], ["Si", 0.3333, 0.3333, 0.1139], ["Si", 0.5, 0.6667, 0.1139], ["Si", 0.5, 0.1667, 0.1139], ["Si", 0.6667, 0.5, 0.1139], ["Si", 0.8333, 0.8333, 0.1139], ["Si", 0.6667, 1.0, 0.1139], ["Si", 0.8333, 0.3333, 0.1139], ["Si", 0.0, 0.6667, 0.1139], ["Si", 0.0, 0.1667, 0.1139], ["C", 0.1667, 0.6667, 0.1281], ["C", 0.3333, 0.0, 0.1281], ["C", 0.1667, 0.1667, 0.1281], ["C", 0.3333, 0.5, 0.1281], ["C", 0.5, 0.8333, 0.1281], ["C", 0.5, 0.3333, 0.1281], ["C", 0.6667, 0.6667, 0.1281], ["C", 0.8333, 0.0, 0.1281], ["C", 0.6667, 0.1667, 0.1281], ["C", 0.8333, 0.5, 0.1281], ["C", 0.0, 0.8333, 0.1281], ["C", 0.0, 0.3333, 0.1281], ["Si", 0.1667, 0.6667, 0.1708], ["Si", 0.3333, 0.0, 0.1708], ["Si", 0.1667, 0.1667, 0.1708], ["Si", 0.3333, 0.5, 0.1708], ["Si", 0.5, 0.8333, 0.1708], ["Si", 0.5, 0.3333, 0.1708], ["Si", 0.6667, 0.6667, 0.1708], ["Si", 0.8333, 0.0, 0.1708], ["Si", 0.6667, 0.1667, 0.1708], ["Si", 0.8333, 0.5, 0.1708], ["Si", 0.0, 0.8333, 0.1708], ["Si", 0.0, 0.3333, 0.1708], ["C", 1.0, 0.5, 0.1849], ["C", 0.1667, 0.8333, 0.1849], ["C", 0.0, 0.0, 0.1849], ["C", 0.1667, 0.3333, 0.1849], ["C", 0.3333, 0.6667, 0.1849], ["C", 0.3333, 0.1667, 0.1849], ["C", 0.5, 0.5, 0.1849], ["C", 0.6667, 0.8333, 0.1849], ["C", 0.5, 1.0, 0.1849], ["C", 0.6667, 0.3333, 0.1849], ["C", 0.8333, 0.6667, 0.1849], ["C", 0.8333, 0.1667, 0.1849], ["Si", 1.0, 0.5, 0.2277], ["Si", 0.1667, 0.8333, 0.2277], ["Si", 0.0, 0.0, 0.2277], ["Si", 0.1667, 0.3333, 0.2277], ["Si", 0.3333, 0.6667, 0.2277], ["Si", 0.3333, 0.1667, 0.2277], ["Si", 0.5, 0.5, 0.2277], ["Si", 0.6667, 0.8333, 0.2277], ["Si", 0.5, 1.0, 0.2277], ["Si", 0.6667, 0.3333, 0.2277], ["Si", 0.8333, 0.6667, 0.2277], ["Si", 0.8333, 0.1667, 0.2277], ["C", 0.1667, 0.6667, 0.242], ["C", 0.3333, 0.0, 0.242], ["C", 0.1667, 0.1667, 0.242], ["C", 0.3333, 0.5, 0.242], ["C", 0.5, 0.8333, 0.242], ["C", 0.5, 0.3333, 0.242], ["C", 0.6667, 0.6667, 0.242], ["C", 0.8333, 0.0, 0.242], ["C", 0.6667, 0.1667, 0.242], ["C", 0.8333, 0.5, 0.242], ["C", 0.0, 0.8333, 0.242], ["C", 0.0, 0.3333, 0.242], ["H", 0.1667, 0.6667, 0.2662], ["H", 0.3333, 0.0, 0.2662], ["H", 0.1667, 0.1667, 0.2662], ["H", 0.3333, 0.5, 0.2662], ["H", 0.5, 0.8333, 0.2662], ["H", 0.5, 0.3333, 0.2662], ["H", 0.6667, 0.6667, 0.2662], ["H", 0.8333, 0.0, 0.2662], ["H", 0.6667, 0.1667, 0.2662], ["H", 0.8333, 0.5, 0.2662], ["H", 0.0, 0.8333, 0.2662], ["H", 0.0, 0.3333, 0.2662], ["O", 0.31, 0.6821, 0.6563], ["Hf", 0.2029, 0.0587, 0.7623], ["O", 0.8372, 0.1685, 0.6559], ["Hf", 0.3145, 0.7701, 0.7413], ["O", 0.4238, 0.4862, 0.7158], ["B", 0.034, 0.7634, 0.7341], ["O", 0.2274, 0.9802, 0.8009], ["O", 0.136, 0.3277, 0.7141], ["O", 0.7865, 0.2017, 0.8215], ["O", 0.4174, 0.818, 0.9063], ["O", 0.8721, 0.3822, 0.711], ["O", 0.0171, 0.8759, 0.7453], ["Hf", 0.3188, 0.8792, 0.8203], ["O", 0.1289, 0.2062, 0.875], ["O", 0.3258, 0.1642, 0.6584], ["O", 0.974, 0.9545, 0.8615], ["Hf", 0.4719, 0.4653, 0.8754], ["Hf", 0.5743, 0.673, 0.6942], ["O", 0.8237, 0.4573, 0.9141], ["O", 0.7624, 0.8398, 0.7123], ["O", 0.3482, 0.6687, 0.9628], ["O", 0.7068, 0.3637, 0.7488], ["O", 0.9833, 0.9874, 0.9636], ["O", 0.2074, 0.6705, 0.8202], ["O", 0.1478, 0.1148, 0.7129], ["O", 0.2856, 0.4254, 0.7954], ["O", 0.0689, 0.3773, 0.8531], ["O", 0.814, 0.2123, 0.7516], ["B", 0.9539, 0.4746, 0.9094], ["O", 0.9862, 0.3601, 0.9212], ["O", 0.4725, 0.492, 0.6588], ["O", 0.9787, 0.0868, 0.8166], ["O", 0.4307, 0.8865, 0.7782], ["O", 0.7603, 0.9267, 0.8442], ["B", 0.9071, 0.9943, 0.8383], ["O", 0.8355, 0.6709, 0.6548], ["O", 0.1567, 0.8312, 0.9628], ["O", 0.5329, 0.5239, 0.9624], ["Hf", 0.3089, 0.3174, 0.6884], ["O", 0.4493, 0.2584, 0.7087], ["B", 0.0617, 0.1821, 0.7266], ["Hf", 0.0178, 0.8584, 0.9384], ["O", 0.9949, 0.9855, 0.6566], ["O", 0.9809, 0.7305, 0.7044], ["O", 0.5219, 0.3532, 0.9077], ["O", 0.987, 0.485, 0.6576], ["Hf", 0.9263, 0.2086, 0.7892], ["O", 0.5141, 0.0264, 0.9613], ["Hf", 0.6845, 0.0767, 0.8535], ["Hf", 0.7017, 0.9872, 0.7302], ["Hf", 0.7979, 0.1244, 0.9208], ["O", 0.0151, 0.491, 0.9648], ["O", 0.6627, 0.8432, 0.9643], ["Hf", 0.7524, 0.7824, 0.8799], ["O", 0.2758, 0.5883, 0.7596], ["O", 0.1046, 0.013, 0.9067], ["O", 0.0495, 0.1526, 0.7583], ["B", 0.0761, 0.0612, 0.8818], ["O", 0.5999, 0.079, 0.7127], ["O", 0.3587, 0.2758, 0.7682], ["O", 0.3437, 0.1657, 0.9617], ["O", 0.86, 0.727, 0.9083], ["B", 0.0333, 0.2558, 0.8679], ["O", 0.6873, 0.5614, 0.7084], ["O", 0.6493, 0.1424, 0.8992], ["O", 0.83, 0.1669, 0.9641], ["O", 0.8445, 0.6736, 0.964], ["Hf", 0.4255, 0.0642, 0.6952], ["O", 0.1587, 0.3315, 0.6566], ["B", 0.0485, 0.398, 0.9504], ["O", 0.5312, 0.513, 0.7773], ["O", 0.3009, 0.8236, 0.6969], ["B", 0.5607, 0.9196, 0.7922], ["B", 0.4542, 0.2043, 0.8436], ["O", 0.1338, 0.347, 0.9619], ["Hf", 0.5551, 0.4163, 0.7404], ["O", 0.4847, 0.0122, 0.6558], ["B", 0.3529, 0.8878, 0.8938], ["Hf", 0.9641, 0.9194, 0.6985], ["Hf", 0.9817, 0.3096, 0.6833], ["B", 0.3919, 0.4095, 0.7821], ["O", 0.7112, 0.9158, 0.9067], ["O", 0.5842, 0.6282, 0.9093], ["O", 0.6824, 0.3597, 0.6576], ["Hf", 0.5107, 0.7435, 0.934], ["O", 0.3166, 0.9955, 0.7372], ["O", 0.2873, 0.8328, 0.8658], ["O", 0.3454, 0.547, 0.8749], ["O", 0.9175, 0.1077, 0.7101], ["O", 0.0638, 0.5831, 0.8942], ["O", 0.5382, 0.9172, 0.8232], ["B", 0.2638, 0.7717, 0.6684], ["Hf", 0.8238, 0.5242, 0.6839], ["O", 0.6357, 0.7999, 0.657], ["O", 0.1772, 0.8157, 0.654], ["Hf", 0.4844, 0.1625, 0.9329], ["O", 0.4162, 0.2979, 0.8438], ["O", 0.6434, 0.6085, 0.8545], ["Hf", 0.1948, 0.5888, 0.8614], ["O", 0.6537, 0.3408, 0.9616], ["O", 0.8896, 0.1645, 0.8774], ["O", 0.4917, 0.1091, 0.8428], ["O", 0.5113, 0.7899, 0.7218], ["B", 0.2088, 0.4804, 0.7799], ["O", 0.1034, 0.7039, 0.7474], ["Hf", 0.6924, 0.5239, 0.9331], ["O", 0.0632, 0.411, 0.7852], ["O", 0.3535, 0.0045, 0.9056], ["O", 0.6838, 0.9587, 0.7766], ["B", 0.7948, 0.3182, 0.738]]}, "structure_after_r2scan": {"lattice_angstrom": [[9.228, 5.328, 0.0], [-9.228, 5.328, 0.0], [0.0, 0.0, 44.222]], "sites_fractional": [["Si", 0.998, 0.4955, 0.6194], ["Si", 0.167, 0.8296, 0.6176], ["Si", 0.9982, 0.9959, 0.6198], ["Si", 0.1653, 0.3308, 0.6187], ["Si", 0.3294, 0.6674, 0.6188], ["Si", 0.3316, 0.1629, 0.6208], ["Si", 0.4966, 0.4971, 0.621], ["Si", 0.6599, 0.826, 0.6209], ["Si", 0.4983, 0.0012, 0.6196], ["Si", 0.6676, 0.3346, 0.6208], ["Si", 0.8331, 0.6666, 0.6187], ["Si", 0.8309, 0.1621, 0.6195], ["C", 0.1625, 0.6614, 0.6043], ["C", 0.3314, 0.999, 0.6049], ["C", 0.1655, 0.1644, 0.606], ["C", 0.332, 0.5002, 0.6063], ["C", 0.498, 0.833, 0.6058], ["C", 0.4985, 0.3314, 0.6067], ["C", 0.6636, 0.6625, 0.6059], ["C", 0.8295, 0.9943, 0.6065], ["C", 0.6666, 0.1671, 0.6061], ["C", 0.8336, 0.4992, 0.6054], ["C", 0.0006, 0.832, 0.6052], ["C", 0.9986, 0.3302, 0.6054], ["Si", 0.1655, 0.6653, 0.5622], ["Si", 0.3331, 0.0004, 0.5626], ["Si", 0.1665, 0.166, 0.563], ["Si", 0.3334, 0.5003, 0.563], ["Si", 0.4999, 0.8335, 0.563], ["Si", 0.4999, 0.333, 0.5635], ["Si", 0.6657, 0.6655, 0.5631], ["Si", 0.8322, 0.9986, 0.5633], ["Si", 0.6666, 0.1669, 0.5631], ["Si", 0.8334, 0.4997, 0.5628], ["Si", 0.0002, 0.8332, 0.5626], ["Si", 0.9997, 0.3329, 0.5627], ["C", 0.1667, 0.5, 0.5487], ["C", 0.3333, 0.8333, 0.5487], ["C", 0.1667, 1.0, 0.5487], ["C", 0.3333, 0.3333, 0.5487], ["C", 0.5, 0.6667, 0.5487], ["C", 0.5, 0.1667, 0.5487], ["C", 0.6667, 0.5, 0.5487], ["C", 0.8333, 0.8333, 0.5487], ["C", 0.6667, 1.0, 0.5487], ["C", 0.8333, 0.3333, 0.5487], ["C", 0.0, 0.6667, 0.5487], ["C", 0.0, 0.1667, 0.5487], ["Si", 0.1667, 0.5, 0.5058], ["Si", 0.3333, 0.8333, 0.5058], ["Si", 0.1667, 1.0, 0.5058], ["Si", 0.3333, 0.3333, 0.5058], ["Si", 0.5, 0.6667, 0.5058], ["Si", 0.5, 0.1667, 0.5058], ["Si", 0.6667, 0.5, 0.5058], ["Si", 0.8333, 0.8333, 0.5058], ["Si", 0.6667, 1.0, 0.5058], ["Si", 0.8333, 0.3333, 0.5058], ["Si", 0.0, 0.6667, 0.5058], ["Si", 0.0, 0.1667, 0.5058], ["C", 0.1667, 0.6667, 0.4916], ["C", 0.3333, 0.0, 0.4916], ["C", 0.1667, 0.1667, 0.4916], ["C", 0.3333, 0.5, 0.4916], ["C", 0.5, 0.8333, 0.4916], ["C", 0.5, 0.3333, 0.4916], ["C", 0.6667, 0.6667, 0.4916], ["C", 0.8333, 0.0, 0.4916], ["C", 0.6667, 0.1667, 0.4916], ["C", 0.8333, 0.5, 0.4916], ["C", 0.0, 0.8333, 0.4916], ["C", 0.0, 0.3333, 0.4916], ["Si", 0.1667, 0.6667, 0.4489], ["Si", 0.3333, 0.0, 0.4489], ["Si", 0.1667, 0.1667, 0.4489], ["Si", 0.3333, 0.5, 0.4489], ["Si", 0.5, 0.8333, 0.4489], ["Si", 0.5, 0.3333, 0.4489], ["Si", 0.6667, 0.6667, 0.4489], ["Si", 0.8333, 0.0, 0.4489], ["Si", 0.6667, 0.1667, 0.4489], ["Si", 0.8333, 0.5, 0.4489], ["Si", 0.0, 0.8333, 0.4489], ["Si", 0.0, 0.3333, 0.4489], ["C", 1.0, 0.5, 0.4348], ["C", 0.1667, 0.8333, 0.4348], ["C", 0.0, 0.0, 0.4348], ["C", 0.1667, 0.3333, 0.4348], ["C", 0.3333, 0.6667, 0.4348], ["C", 0.3333, 0.1667, 0.4348], ["C", 0.5, 0.5, 0.4348], ["C", 0.6667, 0.8333, 0.4348], ["C", 0.5, 1.0, 0.4348], ["C", 0.6667, 0.3333, 0.4348], ["C", 0.8333, 0.6667, 0.4348], ["C", 0.8333, 0.1667, 0.4348], ["Si", 1.0, 0.5, 0.392], ["Si", 0.1667, 0.8333, 0.392], ["Si", 0.0, 0.0, 0.392], ["Si", 0.1667, 0.3333, 0.392], ["Si", 0.3333, 0.6667, 0.392], ["Si", 0.3333, 0.1667, 0.392], ["Si", 0.5, 0.5, 0.392], ["Si", 0.6667, 0.8333, 0.392], ["Si", 0.5, 1.0, 0.392], ["Si", 0.6667, 0.3333, 0.392], ["Si", 0.8333, 0.6667, 0.392], ["Si", 0.8333, 0.1667, 0.392], ["C", 0.1667, 0.6667, 0.3777], ["C", 0.3333, 0.0, 0.3777], ["C", 0.1667, 0.1667, 0.3777], ["C", 0.3333, 0.5, 0.3777], ["C", 0.5, 0.8333, 0.3777], ["C", 0.5, 0.3333, 0.3777], ["C", 0.6667, 0.6667, 0.3777], ["C", 0.8333, 0.0, 0.3777], ["C", 0.6667, 0.1667, 0.3777], ["C", 0.8333, 0.5, 0.3777], ["C", 0.0, 0.8333, 0.3777], ["C", 0.0, 0.3333, 0.3777], ["H", 0.1667, 0.6667, 0.3535], ["H", 0.3333, 0.0, 0.3535], ["H", 0.1667, 0.1667, 0.3535], ["H", 0.3333, 0.5, 0.3535], ["H", 0.5, 0.8333, 0.3535], ["H", 0.5, 0.3333, 0.3535], ["H", 0.6667, 0.6667, 0.3535], ["H", 0.8333, 0.0, 0.3535], ["H", 0.6667, 0.1667, 0.3535], ["H", 0.8333, 0.5, 0.3535], ["H", 0.0, 0.8333, 0.3535], ["H", 0.0, 0.3333, 0.3535], ["Si", 0.0037, 0.4998, 0.0015], ["Si", 0.1689, 0.834, 0.0003], ["Si", 0.9974, 1.0, 0.0001], ["Si", 0.1638, 0.3361, 0.9998], ["Si", 0.3368, 0.6677, 0.9997], ["Si", 0.3346, 0.1673, 0.9987], ["Si", 0.5048, 0.505, 0.9985], ["Si", 0.668, 0.8372, 0.0011], ["Si", 0.5025, 0.0045, 0.9994], ["Si", 0.666, 0.3347, 0.9996], ["Si", 0.8361, 0.6693, 0.0013], ["Si", 0.8322, 0.167, 0.0006], ["C", 0.1695, 0.668, 0.014], ["C", 0.3343, 0.0015, 0.0139], ["C", 0.167, 0.1688, 0.0122], ["C", 0.3348, 0.4997, 0.0133], ["C", 0.5005, 0.8364, 0.0142], ["C", 0.5001, 0.3357, 0.0133], ["C", 0.6691, 0.6697, 0.0144], ["C", 0.834, 0.0021, 0.0147], ["C", 0.6677, 0.17, 0.0142], ["C", 0.8349, 0.5006, 0.0136], ["C", 0.0022, 0.8355, 0.0146], ["C", 0.9989, 0.3326, 0.0154], ["Si", 0.1676, 0.6671, 0.0569], ["Si", 0.3336, 0.0002, 0.0566], ["Si", 0.1669, 0.1672, 0.0562], ["Si", 0.3337, 0.4995, 0.0564], ["Si", 0.4997, 0.834, 0.0568], ["Si", 0.4997, 0.3337, 0.0564], ["Si", 0.6668, 0.667, 0.0569], ["Si", 0.8334, 0.0003, 0.0571], ["Si", 0.6667, 0.1673, 0.0568], ["Si", 0.8333, 0.4995, 0.0568], ["Si", 0.0003, 0.8338, 0.0571], ["Si", 0.9996, 0.3328, 0.0574], ["C", 0.1667, 0.5, 0.071], ["C", 0.3333, 0.8333, 0.071], ["C", 0.1667, 1.0, 0.071], ["C", 0.3333, 0.3333, 0.071], ["C", 0.5, 0.6667, 0.071], ["C", 0.5, 0.1667, 0.071], ["C", 0.6667, 0.5, 0.071], ["C", 0.8333, 0.8333, 0.071], ["C", 0.6667, 1.0, 0.071], ["C", 0.8333, 0.3333, 0.071], ["C", 0.0, 0.6667, 0.071], ["C", 0.0, 0.1667, 0.071], ["Si", 0.1667, 0.5, 0.1139], ["Si", 0.3333, 0.8333, 0.1139], ["Si", 0.1667, 1.0, 0.1139], ["Si", 0.3333, 0.3333, 0.1139], ["Si", 0.5, 0.6667, 0.1139], ["Si", 0.5, 0.1667, 0.1139], ["Si", 0.6667, 0.5, 0.1139], ["Si", 0.8333, 0.8333, 0.1139], ["Si", 0.6667, 1.0, 0.1139], ["Si", 0.8333, 0.3333, 0.1139], ["Si", 0.0, 0.6667, 0.1139], ["Si", 0.0, 0.1667, 0.1139], ["C", 0.1667, 0.6667, 0.1281], ["C", 0.3333, 0.0, 0.1281], ["C", 0.1667, 0.1667, 0.1281], ["C", 0.3333, 0.5, 0.1281], ["C", 0.5, 0.8333, 0.1281], ["C", 0.5, 0.3333, 0.1281], ["C", 0.6667, 0.6667, 0.1281], ["C", 0.8333, 0.0, 0.1281], ["C", 0.6667, 0.1667, 0.1281], ["C", 0.8333, 0.5, 0.1281], ["C", 0.0, 0.8333, 0.1281], ["C", 0.0, 0.3333, 0.1281], ["Si", 0.1667, 0.6667, 0.1708], ["Si", 0.3333, 0.0, 0.1708], ["Si", 0.1667, 0.1667, 0.1708], ["Si", 0.3333, 0.5, 0.1708], ["Si", 0.5, 0.8333, 0.1708], ["Si", 0.5, 0.3333, 0.1708], ["Si", 0.6667, 0.6667, 0.1708], ["Si", 0.8333, 0.0, 0.1708], ["Si", 0.6667, 0.1667, 0.1708], ["Si", 0.8333, 0.5, 0.1708], ["Si", 0.0, 0.8333, 0.1708], ["Si", 0.0, 0.3333, 0.1708], ["C", 1.0, 0.5, 0.1849], ["C", 0.1667, 0.8333, 0.1849], ["C", 0.0, 0.0, 0.1849], ["C", 0.1667, 0.3333, 0.1849], ["C", 0.3333, 0.6667, 0.1849], ["C", 0.3333, 0.1667, 0.1849], ["C", 0.5, 0.5, 0.1849], ["C", 0.6667, 0.8333, 0.1849], ["C", 0.5, 1.0, 0.1849], ["C", 0.6667, 0.3333, 0.1849], ["C", 0.8333, 0.6667, 0.1849], ["C", 0.8333, 0.1667, 0.1849], ["Si", 1.0, 0.5, 0.2277], ["Si", 0.1667, 0.8333, 0.2277], ["Si", 0.0, 0.0, 0.2277], ["Si", 0.1667, 0.3333, 0.2277], ["Si", 0.3333, 0.6667, 0.2277], ["Si", 0.3333, 0.1667, 0.2277], ["Si", 0.5, 0.5, 0.2277], ["Si", 0.6667, 0.8333, 0.2277], ["Si", 0.5, 1.0, 0.2277], ["Si", 0.6667, 0.3333, 0.2277], ["Si", 0.8333, 0.6667, 0.2277], ["Si", 0.8333, 0.1667, 0.2277], ["C", 0.1667, 0.6667, 0.242], ["C", 0.3333, 0.0, 0.242], ["C", 0.1667, 0.1667, 0.242], ["C", 0.3333, 0.5, 0.242], ["C", 0.5, 0.8333, 0.242], ["C", 0.5, 0.3333, 0.242], ["C", 0.6667, 0.6667, 0.242], ["C", 0.8333, 0.0, 0.242], ["C", 0.6667, 0.1667, 0.242], ["C", 0.8333, 0.5, 0.242], ["C", 0.0, 0.8333, 0.242], ["C", 0.0, 0.3333, 0.242], ["H", 0.1667, 0.6667, 0.2662], ["H", 0.3333, 0.0, 0.2662], ["H", 0.1667, 0.1667, 0.2662], ["H", 0.3333, 0.5, 0.2662], ["H", 0.5, 0.8333, 0.2662], ["H", 0.5, 0.3333, 0.2662], ["H", 0.6667, 0.6667, 0.2662], ["H", 0.8333, 0.0, 0.2662], ["H", 0.6667, 0.1667, 0.2662], ["H", 0.8333, 0.5, 0.2662], ["H", 0.0, 0.8333, 0.2662], ["H", 0.0, 0.3333, 0.2662], ["O", 0.3134, 0.6808, 0.6562], ["Hf", 0.216, 0.0504, 0.7631], ["O", 0.8424, 0.1676, 0.6564], ["Hf", 0.3307, 0.7674, 0.7412], ["O", 0.4361, 0.4834, 0.7159], ["B", 0.048, 0.7574, 0.7339], ["O", 0.2475, 0.9727, 0.8012], ["O", 0.1467, 0.3218, 0.7141], ["O", 0.8071, 0.1924, 0.822], ["O", 0.4445, 0.8137, 0.9089], ["O", 0.8803, 0.3771, 0.7114], ["O", 0.0324, 0.8707, 0.745], ["Hf", 0.3401, 0.8721, 0.8208], ["O", 0.1539, 0.1972, 0.8733], ["O", 0.3312, 0.164, 0.6581], ["O", 0.9993, 0.945, 0.86], ["Hf", 0.4858, 0.4564, 0.8751], ["Hf", 0.5867, 0.668, 0.6936], ["O", 0.8314, 0.4453, 0.9129], ["O", 0.7756, 0.8343, 0.7117], ["O", 0.3506, 0.6632, 0.9631], ["O", 0.714, 0.3541, 0.7494], ["O", 0.9844, 0.9851, 0.9631], ["O", 0.2246, 0.6643, 0.8198], ["O", 0.1582, 0.1081, 0.712], ["O", 0.2957, 0.4196, 0.7952], ["O", 0.0907, 0.3653, 0.8514], ["O", 0.8254, 0.2063, 0.7518], ["B", 0.9618, 0.4618, 0.9077], ["O", 0.9967, 0.3542, 0.921], ["O", 0.4791, 0.4907, 0.6587], ["O", 0.0003, 0.0791, 0.8154], ["O", 0.4488, 0.8811, 0.7783], ["O", 0.7845, 0.9175, 0.8435], ["B", 0.9311, 0.9859, 0.8372], ["O", 0.8394, 0.6695, 0.6557], ["O", 0.1603, 0.83, 0.9632], ["O", 0.5298, 0.5289, 0.9615], ["Hf", 0.3191, 0.3156, 0.6881], ["O", 0.4571, 0.254, 0.709], ["B", 0.0735, 0.1747, 0.7259], ["Hf", 0.0229, 0.855, 0.9387], ["O", 0.9994, 0.9837, 0.6565], ["O", 0.9918, 0.7218, 0.7046], ["O", 0.5319, 0.3441, 0.9077], ["O", 0.9923, 0.4824, 0.6577], ["Hf", 0.9433, 0.2027, 0.7886], ["O", 0.5128, 0.0258, 0.9627], ["Hf", 0.7069, 0.0644, 0.8536], ["Hf", 0.7152, 0.9825, 0.7294], ["Hf", 0.8169, 0.1099, 0.9207], ["O", 0.0163, 0.486, 0.9645], ["O", 0.6647, 0.8427, 0.9641], ["Hf", 0.7721, 0.7709, 0.8789], ["O", 0.291, 0.5851, 0.7592], ["O", 0.1193, 0.0072, 0.9069], ["O", 0.0601, 0.1436, 0.7575], ["B", 0.0969, 0.0519, 0.8807], ["O", 0.6113, 0.0742, 0.7126], ["O", 0.3682, 0.2687, 0.7684], ["O", 0.3433, 0.1622, 0.9616], ["O", 0.8796, 0.7164, 0.9074], ["B", 0.0565, 0.2451, 0.8667], ["O", 0.698, 0.5552, 0.7088], ["O", 0.6723, 0.1273, 0.8981], ["O", 0.8313, 0.1649, 0.9637], ["O", 0.8447, 0.67, 0.9637], ["Hf", 0.4384, 0.0625, 0.6955], ["O", 0.1647, 0.3296, 0.6566], ["B", 0.0514, 0.3929, 0.9506], ["O", 0.5422, 0.5051, 0.7779], ["O", 0.3098, 0.8223, 0.6971], ["B", 0.5793, 0.9116, 0.7919], ["B", 0.4777, 0.1969, 0.8428], ["O", 0.1367, 0.343, 0.9625], ["Hf", 0.5657, 0.4109, 0.7406], ["O", 0.4882, 0.0078, 0.6558], ["B", 0.3788, 0.8783, 0.8949], ["Hf", 0.9764, 0.9123, 0.6977], ["Hf", 0.9905, 0.3051, 0.6834], ["B", 0.4023, 0.4024, 0.7823], ["O", 0.7385, 0.9046, 0.906], ["O", 0.6042, 0.6175, 0.9083], ["O", 0.685, 0.3559, 0.6577], ["Hf", 0.516, 0.715, 0.9361], ["O", 0.333, 0.993, 0.7381], ["O", 0.3184, 0.8205, 0.8665], ["O", 0.3607, 0.5408, 0.876], ["O", 0.929, 0.1033, 0.7094], ["O", 0.069, 0.5668, 0.8912], ["O", 0.559, 0.906, 0.823], ["B", 0.2703, 0.7722, 0.6684], ["Hf", 0.832, 0.5184, 0.6834], ["O", 0.6396, 0.7988, 0.6572], ["O", 0.1834, 0.8178, 0.6546], ["Hf", 0.4838, 0.154, 0.9341], ["O", 0.4418, 0.292, 0.843], ["O", 0.6561, 0.5971, 0.8537], ["Hf", 0.2087, 0.5765, 0.8603], ["O", 0.656, 0.3392, 0.9619], ["O", 0.9154, 0.1544, 0.8773], ["O", 0.5117, 0.099, 0.8424], ["O", 0.5244, 0.786, 0.7214], ["B", 0.2213, 0.4767, 0.7794], ["O", 0.119, 0.6998, 0.7473], ["Hf", 0.7066, 0.5152, 0.9322], ["O", 0.0752, 0.4068, 0.7842], ["O", 0.3714, 0.9937, 0.9054], ["O", 0.7013, 0.9514, 0.7758], ["B", 0.8041, 0.3114, 0.7383]]}, "definitions": "The barrier for holes is the channel's valence edge less the insulator's, and that for electrons is the insulator's conduction edge less the channel's. By our own rule, the glass's valence edge passes over one filled level for every 20 anions, which in oxides usually puts it 0.2 to 0.7 eV under the highest, and with nitrogen can put it further. Its conduction edge passes over up to as many empty levels that are spread over fewer than ten atoms.", "run_times": ["r²SCAN and HSE06 on the channel's crystal (8 atoms): 8 s on 16 vCPUs (Intel Xeon).", "melt, quench and vibrations of the glass with PET-MAD, 6 runs (112 atoms): 1,293 to 2,456 s each on 4 vCPUs (AMD EPYC, Intel Xeon).", "r²SCAN relaxation of the glass in the DFT code, 6 runs (112 atoms): 254 to 1,064 s each on 16 vCPUs (AMD EPYC, Intel Xeon).", "levels of the glass in the DFT code, once with HSE06 and twice with dielectric-dependent PBE0, 6 runs (112 atoms): 406 to 943 s each on 16 vCPUs (AMD EPYC, Intel Xeon).", "melt and quench of the insulator on the channel with PET-MAD, 10 runs (278 atoms): 622 to 1,452 s each on 16 vCPUs (AMD EPYC, Intel Xeon).", "r²SCAN relaxation of the stack in the DFT code, 10 runs (374 atoms): 178 to 720 s each on 16 vCPUs (AMD EPYC, Intel Xeon)."]}